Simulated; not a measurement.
{"formula": "ZrIr2", "space_group": "I4_1/amd", "property": "plasma frequency and Fermi velocity", "method": {"name": "r²SCAN", "program": "The DFT code and BoltzTraP2 26.3.1", "known_error": "In our tests on 28 metals, its plasma frequencies missed the measured ones by 13% in the median and were mostly too high, most of all in the magnets Fe and FeSn, at 1.7 and 2.6 times the measured."}, "notes": ["BoltzTraP2 interpolated the bands from 684 irreducible k-points. The sums over the Fermi surface are at 300 K, without spin–orbit coupling. The plasma frequency is Drude's, unscreened. All electrons are taken to have one mean free path λ, which isn't calculated. Correlations that make electrons heavier are left out."], "structure": {"origin_choice": 2, "cell": {"a": 3.956, "c": 24.832}, "sites": [["Zr", "8e", 0, 0.25, 0.2985], ["Ir", "8e", 0, 0.25, 0.1247], ["Ir", "8e", 0, 0.25, 0.7934]], "relaxed_in": "r²SCAN", "starting_structure": "a calculated one from the Alexandria database"}, "values": {"plasma_frequency_eV": 4.87, "rms_fermi_velocity_1e5_m_per_s": 5.37, "resistivity_times_mean_free_path_1e-16_ohm_m2": 11.5, "lowest_plasma_frequency_eV": 2.79, "highest_plasma_frequency_eV": 5.63, "resistivity_times_mean_free_path_along_best_axis_1e-16_ohm_m2": 8.59, "resistivity_times_mean_free_path_along_worst_axis_1e-16_ohm_m2": 35.2}, "ground_state": {"method": "r²SCAN", "program": "dft", "energy_above_hull_meV_per_atom": 0, "magnetic_order": "none"}, "notes_on_the_results": {"notes": ["The plasma frequency is 5.63 eV in the ab plane and 2.79 along c, with a root mean square of 4.87. On their own k-mesh, these sums have 0.51 states per eV and atom at the Fermi level.", "The resistivity times λ is 8.59 × 10⁻¹⁶ Ω m² in the ab plane and 35.2 along c, with a harmonic mean of 11.5."]}, "run_times": {"this_property": ["r²SCAN single point with band energies (12 atoms, 256 k-points, bands at 51 k-points): 33 s on 4 vCPUs (Intel Xeon).", "r²SCAN single point with band energies, 6 runs (12 atoms, 256 k-points): from 13 s (bands at 119 k-points) to 31 s (bands at 684 k-points) on 16 vCPUs, summing to 2.0 min.", "BoltzTraP2, band interpolation and Boltzmann transport, 4 runs (12 atoms, 12 bands): from 7 s (51 irreducible k-points) to 11 s (684 irreducible k-points) on 4 vCPUs (AMD EPYC), summing to 35 s.", "Together these used 37 vCPU-minutes."]}}